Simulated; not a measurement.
{"formula": "SnC5ONH4SCl", "space_group": "P-1", "property": "electric field gradients and quadrupole couplings", "method": {"name": "r²SCAN+rVV10", "program": "dft", "known_error": "In our tests on 74 crystals, 83 quadrupole couplings of various elements lay typically 10% from the measured ones, and within 25% four times in five, though small ones can be far off."}, "notes": ["The gradients are for atoms at rest. Vzz is the tensor's principal value of largest size. A coupling is the size of eQVzz/h, for the isotope's tabulated quadrupole moment Q (Stone, IAEA, INDC(NDS)-0833, 2021). A site's number counts its element's sites in the structure's order.", "Spin–orbit coupling is left out, which can move the gradients at and beside Sn. In our tests it moved some heavy elements' by next to nothing, and Bi's in Bi₂Se₃ by over half.", "Our tests had no ²H, and no ¹⁴N in a molecule. Where water or a CH₃, NH₃ or NH₄ group turns, a measured coupling is an average, and can be far smaller.", "The remaining notes are on the crystal's structure and ground state.", "In a crystal of molecules, the gap in r²SCAN+rVV10 was typically 35 to 45% narrower than by G₀W₀ in our tests."], "values": {"sites": {"N": {"Vzz_1e21_V_per_m2": 5.9, "asymmetry": 0.68, "isotope": "14N", "quadrupole_coupling_size_MHz": 2.91, "highest_NQR_line_MHz": 2.68}, "H1": {"Vzz_1e21_V_per_m2": 2.84, "asymmetry": 0.06, "isotope": "2H", "quadrupole_coupling_size_MHz": 0.197, "highest_NQR_line_MHz": 0.15}, "H2": {"Vzz_1e21_V_per_m2": 2.87, "asymmetry": 0.04, "isotope": "2H", "quadrupole_coupling_size_MHz": 0.199, "highest_NQR_line_MHz": 0.151}, "H3": {"Vzz_1e21_V_per_m2": 2.75, "asymmetry": 0.1, "isotope": "2H", "quadrupole_coupling_size_MHz": 0.19, "highest_NQR_line_MHz": 0.147}, "H4": {"Vzz_1e21_V_per_m2": 2.83, "asymmetry": 0.07, "isotope": "2H", "quadrupole_coupling_size_MHz": 0.195, "highest_NQR_line_MHz": 0.15}, "Sn": {"Vzz_1e21_V_per_m2": -24.8, "asymmetry": 0.36}, "C1": {"Vzz_1e21_V_per_m2": 2.82, "asymmetry": 0.18}, "C2": {"Vzz_1e21_V_per_m2": -2.33, "asymmetry": 0.12}, "C3": {"Vzz_1e21_V_per_m2": -3.26, "asymmetry": 0.12}, "C4": {"Vzz_1e21_V_per_m2": 3.51, "asymmetry": 0.03}, "C5": {"Vzz_1e21_V_per_m2": 2.71, "asymmetry": 0.53}, "O": {"Vzz_1e21_V_per_m2": 25.8, "asymmetry": 0.03, "isotope": "17O", "quadrupole_coupling_size_MHz": 16.0, "highest_NQR_line_MHz": 4.8}, "S": {"Vzz_1e21_V_per_m2": 18.7, "asymmetry": 0.17, "isotope": "33S", "quadrupole_coupling_size_MHz": 31.5, "highest_NQR_line_MHz": 15.8}, "Cl": {"Vzz_1e21_V_per_m2": 8.75, "asymmetry": 0.7, "Vzz_axis": "towards a neighbouring Sn", "isotope": "35Cl", "quadrupole_coupling_size_MHz": 17.3, "highest_NQR_line_MHz": 9.32}}}, "structure": {"cell": {"a": 5.775, "b": 7.457, "c": 9.275, "alpha": 79.6, "beta": 74.41, "gamma": 83.49}, "sites": [["N", "2i", 0.1293, 0.0284, 0.176], ["H", "2i", 0.1049, 0.3572, 0.8821], ["H", "2i", 0.3265, 0.6206, 0.9692], ["H", "2i", 0.3916, 0.1273, 0.9876], ["H", "2i", 0.4544, 0.8339, 0.7276], ["Sn", "2i", 0.2219, 0.7202, 0.4354], ["C", "2i", 0.0426, 0.2691, 0.989], ["C", "2i", 0.1055, 0.9691, 0.741], ["C", "2i", 0.2026, 0.1437, 0.0443], ["C", "2i", 0.1976, 0.7202, 0.9283], ["C", "2i", 0.2693, 0.8379, 0.7943], ["O", "2i", 0.2978, 0.9097, 0.22], ["S", "2i", 0.194, 0.1244, 0.5785], ["Cl", "2i", 0.1833, 0.4606, 0.2947]], "relaxed_in": "r²SCAN+rVV10", "starting_structure": "a measured one from the Crystallography Open Database"}, "ground_state": {"method": "r²SCAN+rVV10", "program": "dft", "energy_above_hull_meV_per_atom": 376, "magnetic_order": "none"}, "notes_on_the_results": {"notes": ["By Löwdin's projections, Cl's p orbital along the axis of Vzz holds 1.72 electrons, and the two across it 1.90 each on average. These counts move charge from anions to cations, so they compare only between sites with like neighbours, and to about 0.03 electron. In our tests an imbalance of under 0.2 electron followed the gradient poorly."]}, "run_times": {"this_property": ["r²SCAN+rVV10 single point with electric field gradients (28 atoms, 112 k-points): 22 s on 16 vCPUs (AMD EPYC).", "r²SCAN+rVV10 single point (28 atoms, 112 k-points): 20 s on 16 vCPUs (AMD EPYC).", "Together these used 11 vCPU-minutes."]}}